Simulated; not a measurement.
{"formula": "GeS", "space_group": "Pnma", "property": "point defect", "of": {"defect": "Li on Ge's site"}, "method": {"name": "r²SCAN+rVV10 supercell at one k-point, searched from several starting structures in PBEsol, corrected for its size, and set against HSE06's band edges", "program": "VASP 6.6.1, with our DFT code for the band edges and the permittivity, and pydefect 0.10.1 for the correction", "known_error": "Twenty-four acceptors' levels were 0.26 eV from measured ones on average, and mostly too deep; formation energies were 0.5 eV off for Schottky and Frenkel pairs, nearly all in halides, and a like calculation of neutral oxygen vacancies was 0.8 eV off."}, "notes": ["Charges from +1 to −1 were calculated, in a supercell of 48 atoms whose images lie 9.6 Å apart. There, at one mean-value k-point, away from Γ, VASP relaxed seven defect structures with PBEsol, and then, with r²SCAN+rVV10, the best at each charge that the defect held. A relaxation stops, often at its first step in the second functional, once it is predicted to gain under 4 meV more in the first or 8 meV in the second, and that gain is counted. One that runs out of steps may have up to 50 meV left. The size correction (after Kumagai and Oba) uses a static permittivity of 16 to 20 by axis.", "Only the nearest neighbours are listed, so longer bonds may be left out.", "The remaining notes are on the crystal's structure and ground state.", "The gap in r²SCAN+rVV10 is typically 20 to 30% too narrow, by our tests."], "structure": {"cell": {"a": 10.573, "b": 3.605, "c": 4.424}, "sites": [["Ge", "4c", 0.1244, 0.25, 0.1302], ["S", "4c", 0.3476, 0.25, 0.9902]], "relaxed_in": "r²SCAN+rVV10", "starting_structure": "a measured one from the Crystallography Open Database"}, "values": {"host_band_gap_eV": 1.69, "stable_charges": [0, -1], "transition_levels": [{"charges": "0/-1", "above_valence_band_eV": 0.05, "below_conduction_band_eV": 1.64, "kind": "shallow acceptor"}], "formation_energy_with_fermi_level_at_valence_band_top_eV": {"+1": 1.55, "0": 1.01, "-1": 1.06}, "formation_energy_with_fermi_level_in_mid_gap_eV": 0.21, "growth_for_these_energies": {"favours_the_defect": "most", "chemical_potentials_from_elements_at_0_K_eV": {"Li": -2.18, "Ge": 0.0}, "in_equilibrium_with": ["the phases into which the crystal would decompose, in its place", "solid Li₂GeS₃ (structure by analogy)"]}}, "ground_state": {"method": "r²SCAN+rVV10", "program": "our DFT code", "energy_above_hull_meV_per_atom": 20, "magnetic_order": "none"}, "notes_on_the_results": {"notes": ["Aligned by the mean electrostatic potential, HSE06's valence-band top lies 0.20 eV below r²SCAN+rVV10's, and its conduction-band bottom 0.21 eV above r²SCAN+rVV10's, whose gap is 1.28 eV with the supercell's settings. Unless it is said below, a deep level stays put while those edges move, so its depth changes by that edge's shift.", "The level (0/−1) is shallow: no deeper state of its hole was found by a search that began in PBEsol, and a hydrogen-like model with a calculated band mass of 1.1 free-electron masses binds it by roughly 0.046 eV. No positive state was found to be stable in the gap (though the crossing (+1/−1) lies only 0.24 eV inside the valence band).", "At a charge of −1, it has 3 S at 2.40 Å, where Ge had 3 S at 2.43 Å.", "At a charge of +1 it or the atoms near it can rearrange, but the best such structure that was found misses being stable by 0.53 eV where it comes nearest: it has 4 S at 2.40 to 2.81 Å, where Ge had 3 S at 2.43 Å, and lies 0.9 Å off the site, and 2 S atoms have moved 0.6 to 0.7 Å off their sites.", "These energies put the crystal 20 meV per atom above its competing phases of other formulas, which is within the functional's error, so it is taken as level with them, which narrows the chemical potentials' range or fixes them.", "With the Fermi level less than 0.63 eV below the conduction-band bottom its energy is below zero, so it would form until it had pushed the Fermi level back."]}, "run_times": {"this_property": ["Our DFT code, r²SCAN single point, 2 runs (8 atoms): 4 s (60 k-points) and 7 s (240 k-points) on 4 vCPUs (AMD EPYC).", "Our DFT code, r²SCAN single point with band energies, 3 runs (8 atoms): from 4 s (60 k-points, bands at 14 k-points) to 10 s (60 k-points, bands at 100 k-points) on 4 vCPUs (AMD EPYC), summing to 21 s.", "Our DFT code, HSE06 single point with band energies (8 atoms, 96 k-points, bands at 3 k-points): 56 s on 16 vCPUs (AMD EPYC).", "Our DFT code, r²SCAN DFPT Γ-point phonons, permittivity and Born charges with their ground state (8 atoms, 120 k-points, 576-point k-mesh for the density and further k-points of its own for the field's response): 55 s on 16 vCPUs (AMD EPYC).", "pydefect, finite-size charge corrections, 6 runs: 2 s each on 4 vCPUs (AMD EPYC), summing to 12 s.", "Its runs, timed or not, include those on the perfect crystal, and any on an element, but not those behind its hull of competing phases."]}}